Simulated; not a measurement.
{"what": "Decomposition of Al(acac)I2 in the gas", "formula": "AlC5H7O2I2", "abbreviations": {"acac": "acetylacetonate, C5H7O2"}, "about": "The first step by which one uncharged molecule falls into two, in the gas, which competes with atomic layer deposition. Routes of several steps, chains of radicals, reactions between molecules and those on surfaces weren't searched, and any of them can be far faster. The molecule is a precursor, a co-reactant or a possible by-product of a cycle that deposits a conductor, and may never have been made. Formulas show which atoms are joined, and no multiple bonds.", "method": {"program": "The DFT code, in Gaussian basis sets, with all electrons and scalar relativity (X2C), but for the values that are marked as in plane waves.", "search": "The learned potential OrbMol-v2 searched each species' shapes, conformers and spins. It also ranked the breaking of every bond outside a ring, and the usual eliminations, in which an atom or group moves through a ring of up to six to another that then leaves. It sought the saddles of up to six with low products. DFT followed the loss of each ligand from a metal, and what the potential found likeliest of the rest. Retro-ene steps, those that break two bonds of a ring, and most within one alkyl group weren't searched.", "structures": "The lowest few forms of each low spin, and the saddles, were relaxed in PBE0-D3(BJ), which also gave the harmonic vibrations. That used x2c-TZVPPall on C and H, and the energies' basis on other atoms.", "energies": "Single points on those structures, each with a search for lower electronic states, in x2c-TZVPPall (quadruple zeta from K on) with added diffuse functions, and with no counterpoise correction. Open shells are unrestricted, and so is a singlet where that lowers it. Each species has the spin that is lowest in ωB97M-V, which is the main method, and a saddle has the molecule's. ωB97M(2) is a double hybrid, which can fail badly for a partly filled d shell.", "CCSD(T)": "On restricted Hartree–Fock orbitals, in x2c-TZVPPall, plus MP2's change on going to x2c-QZVPPall with added diffuse functions. Hf to Hg instead have cc-pwCVTZ-PP and cc-pwCVQZ-PP, with core potentials. The valence is correlated, with any shells just under it. It isn't extrapolated to a complete basis.", "plane_waves": "Four functionals that are used on metals' surfaces are shown for comparison, and enter no rate. They are PAW single points on the same structures and spins, with 10 Å or more between periodic images, and cutoffs centred on 510 or 570 eV. RPBE has no dispersion, and optB88-vdW is close kin to rev-vdW-DF2, so their agreement shows little.", "thermal_terms": "An ideal gas of rigid rotors with unscaled harmonic vibrations, in one conformer. The entropy of modes under about 100 cm⁻¹ is damped by Grimme's formula. All the methods share these terms, and the spin–orbit shift.", "charges_and_bond_orders": "Intrinsic charges come from the DFT code's own form of intrinsic atomic orbitals, and bond orders are Wiberg–Mayer indices in similar orbitals.", "rates": "A channel with a saddle has transition-state theory's rate, with no tunnelling. One without is a rough ceiling, as no path was calculated: the equilibrium constant, times the rate at which its products would rejoin at every collision of hard spheres 5 Å across. That ceiling and kT/h cap every channel. A barrier to rejoining, a change of spin or the need to line up can make the real rate lower by powers of ten. Each is then slowed to 100 Pa of N2 by Lindemann and Hinshelwood's formula, with strong collisions and harmonic states. They're forward rates alone, and an error of 10 kJ/mol changes one 8-fold at 300 °C. The shared entropies' error can be tenfold too, and isn't in the spread."}, "check_against_measurements": "A check on 9 measured activation energies (of β-hydride elimination from alkyls of B, Al and Ga, and of the decay of SiH4, Si2H6 and GeH4) missed its marks, as only 5 gave a saddle in PBE0. With ωB97M-V added for such saddles, 9 of the same cases give one, and ωB97M-V is off by a mean of 10 kJ/mol (6.3%), and most on Si2H6, whose saddle lies under its products. Its changes between like molecules are 83% off, and too few are clear for a verdict. On 36 measured main-group bond enthalpies (nearly all to H, halogens or alkyls, and none of them to Ga or In), ωB97M-V is off by a mean of 10 kJ/mol (3.1%), and passes the marks that were set beforehand. Those had too few cases like this molecule's fastest channel to check it. Against 5 measured rates of silanes' and aluminium alkyls' eliminations at high pressure, the rates were off by a mean factor of 18.1 in ωB97M-V, 19.8 in PBE0-D3(BJ) and 86.0 in r²SCAN-D4. As free-energy barriers, in ωB97M-V, 8 differences between them of over 0.2 eV (0.68 on average) were 29% off, and 100% had the right sign. So ωB97M-V missed our pass mark (tenfold, with differences under 50% off and 85% right in sign). No transition metal's rate was checked, nor the slowing at low pressure.", "searched": {"starts_of_the_molecule": 28, "channels_ranked_by_the_learned_potential": 10, "saddles_sought": 2, "saddles_that_it_found": 1}, "doubts": ["Some of these results are doubtful; see the notes after them."], "channels": [{"reaction": "Al(acac)I2 → Al(CH3)I2 + CH3C(O)CHCO", "how": "C moves from C to Al, in a form in which a ligand has partly or wholly let go of the metal", "products_less_the_molecule": {"enthalpy_at_298_K_kJ_per_mol": {"ωB97M-V": 353.4, "PBE0-D3(BJ)": 355.3, "r²SCAN-D4": 352.1, "ωB97M(2)": 350.6, "CCSD(T)": 355.6}, "agreement": "They agree on its sign, and span 5 kJ/mol, or 1% of ωB97M-V's.", "the_same_in_plane_waves": {"rev-vdW-DF2": 331.8, "r²SCAN+rVV10": 359.7, "optB88-vdW": 335.0, "RPBE": 270.8}, "spin–orbit_shift_within_those_kJ_per_mol (self-consistent two-component PBE0's)": -0.6, "PBE0-D3(BJ)_entropy_at_298_K_and_1_bar_J_per_mol_K": 226}, "saddle": {"notes": "It's the lowest of 16 tries with the learned potential, refined in PBE0-D3(BJ). Only the potential's own saddle, which lies close by, was followed downhill to both sides. At the saddle these bonds of the molecule are already open: Al–O (3.55 Å). So it may join an isomer of the molecule to a complex of the products. The opening's own barrier wasn't calculated, which makes the rate a ceiling for this route, and another molecule's saddle may be of another kind. In ωB97M-V's enthalpy it lies below the separate products.", "over_the_molecule": {"enthalpy_at_298_K_kJ_per_mol": {"ωB97M-V": 284.6, "PBE0-D3(BJ)": 277.9, "r²SCAN-D4": 267.3, "ωB97M(2)": 284.7, "CCSD(T)": 287.3}, "agreement": "They agree on its sign, and span 20 kJ/mol, or 7% of ωB97M-V's.", "the_same_in_plane_waves": {"rev-vdW-DF2": 257.1, "r²SCAN+rVV10": 268.9, "optB88-vdW": 258.0, "RPBE": 253.3}, "spin–orbit_shift_within_those_kJ_per_mol (self-consistent two-component PBE0's)": -0.2, "PBE0-D3(BJ)_entropy_at_298_K_and_1_bar_J_per_mol_K": 7}, "in_PBE0-D3(BJ)": {"imaginary_wavenumber_cm⁻¹": 321, "breaking": [{"bond": "C–C", "length_Å": 2.162, "PBE0_order": 0.32}, {"bond": "Al–O", "length_Å": 1.803, "PBE0_order": 0.49}], "forming": [{"bond": "Al–C", "length_Å": 2.051, "PBE0_order": 0.52}], "atoms_Å": "Al 0.000 0.000 0.000; C 0.008 2.017 0.371; H -0.599 2.889 0.132; H -0.422 1.689 1.335; H 1.039 2.334 0.518; C -0.086 2.113 -1.787; O 0.803 2.818 -2.011; C -1.255 1.570 -2.292; H -1.557 2.017 -3.231; C -1.988 0.520 -1.768; C -3.265 0.112 -2.409; H -4.053 0.110 -1.654; H -3.166 -0.914 -2.769; H -3.545 0.764 -3.233; O -1.626 -0.178 -0.758; I -0.005 -1.208 2.185; I 1.746 -0.810 -1.607"}}, "ceiling_on_the_forward_rate_at_300_°C": {"log10_per_s_in_100_Pa_of_N2": {"ωB97M-V": -12.4, "PBE0-D3(BJ)": -11.7, "r²SCAN-D4": -10.8, "ωB97M(2)": -12.4, "CCSD(T)": -12.6}, "in_ωB97M-V": {"at_high_pressure": {"log10_per_s": -12.4, "Arrhenius_energy_kJ_per_mol": 292, "log10_of_the_prefactor_per_s": 14.2}, "log10_of_the_share_of_10_Pa_of_this_reactant_that_this_step_alone_would_split_at_equilibrium": -8.1}}}, {"reaction": "Al(acac)I2 → Al(acac)I + I", "how": "a ligand leaves the metal", "products_less_the_molecule": {"enthalpy_at_298_K_kJ_per_mol": {"ωB97M-V": 364.5, "PBE0-D3(BJ)": 355.8, "r²SCAN-D4": 352.0, "ωB97M(2)": 367.0, "CCSD(T)": 365.5}, "agreement": "They agree on its sign, and span 15 kJ/mol, or 4% of ωB97M-V's.", "the_same_in_plane_waves": {"rev-vdW-DF2": 341.0, "r²SCAN+rVV10": 353.1, "optB88-vdW": 340.8, "RPBE": 316.9}, "spin–orbit_shift_within_those_kJ_per_mol (self-consistent two-component PBE0's)": -32.4, "PBE0-D3(BJ)_entropy_at_298_K_and_1_bar_J_per_mol_K": 143}, "ceiling_on_the_forward_rate_at_300_°C": {"log10_per_s_in_100_Pa_of_N2": {"ωB97M-V": -16.0, "PBE0-D3(BJ)": -15.2, "r²SCAN-D4": -14.8, "ωB97M(2)": -16.2, "CCSD(T)": -16.1}, "in_ωB97M-V": {"at_high_pressure": {"log10_per_s": -16.0, "Arrhenius_energy_kJ_per_mol": 365, "log10_of_the_prefactor_per_s": 17.3}, "log10_of_the_share_of_10_Pa_of_this_reactant_that_this_step_alone_would_split_at_equilibrium": -10.8}}}, {"reaction": "Al(acac)I2 → Al(CH3C(O)CHC(CH2)O)I2 + H", "how": "a covalent bond breaks", "products_less_the_molecule": {"enthalpy_at_298_K_kJ_per_mol": {"ωB97M-V": 392.5, "PBE0-D3(BJ)": 376.9, "r²SCAN-D4": 369.3, "ωB97M(2)": 396.6, "CCSD(T)": 393.9}, "agreement": "They agree on its sign, and span 27 kJ/mol, or 7% of ωB97M-V's.", "the_same_in_plane_waves": {"rev-vdW-DF2": 379.5, "r²SCAN+rVV10": 369.3, "optB88-vdW": 375.2, "RPBE": 359.1}, "PBE0-D3(BJ)_entropy_at_298_K_and_1_bar_J_per_mol_K": 117}, "ceiling_on_the_forward_rate_at_300_°C": {"log10_per_s_in_100_Pa_of_N2": {"ωB97M-V": -18.9, "PBE0-D3(BJ)": -17.5, "r²SCAN-D4": -16.8, "ωB97M(2)": -19.3, "CCSD(T)": -19.0}, "in_ωB97M-V": {"at_high_pressure": {"log10_per_s": -18.9, "Arrhenius_energy_kJ_per_mol": 396, "log10_of_the_prefactor_per_s": 17.2}, "log10_of_the_share_of_10_Pa_of_this_reactant_that_this_step_alone_would_split_at_equilibrium": -12.7}}}, {"reaction": "Al(acac)I2 → AlI2 + acac", "how": "a ligand leaves the metal", "products_less_the_molecule": {"enthalpy_at_298_K_kJ_per_mol": {"ωB97M-V": 566.4, "PBE0-D3(BJ)": 543.7, "r²SCAN-D4": 545.6, "ωB97M(2)": 565.6, "CCSD(T)": 564.1}, "agreement": "They agree on its sign, and span 23 kJ/mol, or 4% of ωB97M-V's.", "the_same_in_plane_waves": {"rev-vdW-DF2": 528.9, "r²SCAN+rVV10": 551.6, "optB88-vdW": 531.6, "RPBE": 471.3}, "spin–orbit_shift_within_those_kJ_per_mol (self-consistent two-component PBE0's)": -1.9, "PBE0-D3(BJ)_entropy_at_298_K_and_1_bar_J_per_mol_K": 219}, "ceiling_on_the_forward_rate_at_300_°C": {"log10_per_s_in_100_Pa_of_N2": {"ωB97M-V": -30.4, "PBE0-D3(BJ)": -28.3, "r²SCAN-D4": -28.5, "ωB97M(2)": -30.3, "CCSD(T)": -30.2}, "in_ωB97M-V": {"at_high_pressure": {"log10_per_s": -30.4, "Arrhenius_energy_kJ_per_mol": 566, "log10_of_the_prefactor_per_s": 21.2}, "log10_of_the_share_of_10_Pa_of_this_reactant_that_this_step_alone_would_split_at_equilibrium": -18.0}}}, {"reaction": "Al(acac)I2 → Al(CH3C(O)CHC(CH2)O)I + HI", "how": "an elimination", "products_less_the_molecule": {"enthalpy_at_298_K_kJ_per_mol": {"ωB97M-V": 275.4, "PBE0-D3(BJ)": 286.5, "r²SCAN-D4": 284.2, "ωB97M(2)": 277.3, "CCSD(T)": 262.3}, "agreement": "They agree on its sign, and span 24 kJ/mol, or 9% of ωB97M-V's.", "the_same_in_plane_waves": {"rev-vdW-DF2": 260.8, "r²SCAN+rVV10": 287.2, "optB88-vdW": 263.1, "RPBE": 247.5}, "spin–orbit_shift_within_those_kJ_per_mol (self-consistent two-component PBE0's)": -0.8, "PBE0-D3(BJ)_entropy_at_298_K_and_1_bar_J_per_mol_K": 144}, "saddle": "In 48 tries the learned potential found no saddle that joins these, which doesn't show that there is none. It has no rate."}], "these_channels_together": {"conditions": "10 Pa of the vapour in 100 Pa of N2. In ωB97M-V at 300 °C the fastest is Al(acac)I2 → Al(CH3)I2 + CH3C(O)CHCO, which has only a ceiling. It's for single molecules, with no oligomer counted.", "fastest_of_them_at_300_°C": "the same in every method", "log10_of_the_ceiling_on_the_forward_rate_per_s": {"100 °C": {"ωB97M-V": -27.9, "PBE0-D3(BJ)": -28.1, "r²SCAN-D4": -27.7, "ωB97M(2)": -27.5, "CCSD(T)": -28.2}, "200 °C": {"ωB97M-V": -18.0, "PBE0-D3(BJ)": -17.6, "r²SCAN-D4": -17.3, "ωB97M(2)": -18.0, "CCSD(T)": -18.3}, "300 °C": {"ωB97M-V": -12.4, "PBE0-D3(BJ)": -11.7, "r²SCAN-D4": -10.8, "ωB97M(2)": -12.4, "CCSD(T)": -12.6}, "400 °C": {"ωB97M-V": -8.4, "PBE0-D3(BJ)": -7.9, "r²SCAN-D4": -7.1, "ωB97M(2)": -8.4, "CCSD(T)": -8.6}}, "spread_across_methods_in_powers_of_ten": {"100 °C": 0.7, "200 °C": 1.0, "300 °C": 1.8, "400 °C": 1.5}, "°C_at_which_the_ceiling_on_the_forward_rate_reaches_0.01_per_s": {"ωB97M-V": 660, "PBE0-D3(BJ)": 640, "r²SCAN-D4": 605, "ωB97M(2)": 660, "CCSD(T)": 670}, "°C_at_which_Al(acac)I2 → Al(CH3)I2 + CH3C(O)CHCO_alone_would_split_1%_of_10_Pa_of_its_reactant_at_equilibrium": {"ωB97M-V": 650, "PBE0-D3(BJ)": 655, "r²SCAN-D4": 645, "ωB97M(2)": 640, "CCSD(T)": 655}}, "species": [{"species": "Al(acac)I2", "spin_in_ωB97M-V": "singlet", "in_PBE0-D3(BJ)": {"ligands": [{"ligand": "acac", "count": 1, "distances_Å": {"Al–O": [1.801, 1.801]}, "summed_bond_order": 0.98, "intrinsic_charge_e": -0.34}, {"ligand": "I", "count": 2, "distances_Å": {"Al–I": [2.486]}, "summed_bond_order": 1.0, "intrinsic_charge_e": -0.26}], "centre's_charge_e": {"intrinsic": 0.86, "Bader": 2.39}, "dipole_moment_D": 7.25, "highest_filled_level_eV": -7.0, "orbital_gap_eV": 4.45, "zero_point_energy_kJ_per_mol": 305.0, "entropy_at_298_K_J_per_mol_K": 481, "atoms_Å": "Al 0.000 0.000 0.000; C -0.183 4.075 0.250; H -0.877 4.824 -0.122; H -0.121 4.137 1.338; H 0.819 4.276 -0.136; C -0.578 2.694 -0.133; O 0.199 1.767 0.284; C -1.721 2.460 -0.896; H -2.315 3.307 -1.202; C -2.133 1.187 -1.285; C -3.360 0.997 -2.103; H -4.043 0.335 -1.567; H -3.090 0.489 -3.032; H -3.858 1.936 -2.330; O -1.507 0.114 -0.979; I -0.469 -1.160 2.148; I 1.865 -0.855 -1.402"}}, {"species": "Al(acac)I", "spin_in_ωB97M-V": "doublet", "in_PBE0-D3(BJ)": {"ligands": [{"ligand": "acac", "count": 1, "distances_Å": {"Al–O": [1.828, 1.828]}, "summed_bond_order": 1.02, "intrinsic_charge_e": -0.37}, {"ligand": "I", "count": 1, "distances_Å": {"Al–I": [2.541]}, "summed_bond_order": 1.01, "intrinsic_charge_e": -0.3}], "centre's_charge_e": {"intrinsic": 0.66, "Bader": 1.67}, "atoms_Å": "Al 0.000 0.000 0.000; C 1.531 -1.993 -3.255; H 0.964 -2.920 -3.147; H 2.537 -2.213 -3.604; H 1.010 -1.387 -3.999; C 1.525 -1.262 -1.958; O 0.370 -1.038 -1.458; C 2.719 -0.867 -1.357; H 3.647 -1.102 -1.855; C 2.774 -0.217 -0.125; C 4.081 0.142 0.489; H 4.136 1.230 0.580; H 4.926 -0.217 -0.093; H 4.126 -0.264 1.501; O 1.740 0.108 0.552; I -0.612 2.300 -0.890"}}, {"species": "I", "spin_in_ωB97M-V": "doublet"}, {"species": "AlI2", "spin_in_ωB97M-V": "doublet", "in_PBE0-D3(BJ)": {"ligands": [{"ligand": "I", "count": 2, "distances_Å": {"Al–I": [2.493]}, "summed_bond_order": 1.17, "intrinsic_charge_e": -0.17}], "centre's_charge_e": {"intrinsic": 0.34, "Bader": 1.42}, "atoms_Å": "Al 0.000 0.000 0.000; I -0.508 -1.120 2.169; I 1.963 -0.746 -1.344"}}, {"species": "acac", "spin_in_ωB97M-V": "doublet", "in_PBE0-D3(BJ)": {"bond_lengths_Å": {"C–H": [1.08, 1.09], "C–C": [1.46, 1.5], "C–O": [1.22]}, "atoms_Å": "C 0.000 0.000 0.000; H -0.935 0.480 0.280; H 0.037 -1.022 0.381; H 0.848 0.515 0.453; C 0.118 0.008 -1.492; O -0.749 0.499 -2.202; C 1.276 -0.571 -2.166; H 1.235 -0.497 -3.248; C 2.431 -1.211 -1.556; C 3.485 -1.723 -2.500; H 3.055 -2.457 -3.186; H 4.295 -2.178 -1.937; H 3.875 -0.906 -3.112; O 2.542 -1.328 -0.346"}}, {"species": "Al(CH3C(O)CHC(CH2)O)I2", "spin_in_ωB97M-V": "doublet", "in_PBE0-D3(BJ)": {"ligands": [{"ligand": "CH3C(O)CHC(CH2)O", "count": 1, "distances_Å": {"Al–O": [1.785, 1.811]}, "summed_bond_order": 0.99, "intrinsic_charge_e": -0.34}, {"ligand": "I", "count": 2, "distances_Å": {"Al–I": [2.486]}, "summed_bond_order": 0.99, "intrinsic_charge_e": -0.26}], "centre's_charge_e": {"intrinsic": 0.87, "Bader": 2.4}, "atoms_Å": "Al 0.000 0.000 0.000; C 3.463 -0.656 1.959; H 3.778 0.368 2.097; H 4.076 -1.463 2.332; C 2.251 -0.926 1.291; O 1.559 0.083 0.865; C 1.853 -2.265 1.118; H 2.496 -3.040 1.507; C 0.675 -2.643 0.470; C 0.310 -4.077 0.317; H 0.194 -4.302 -0.745; H 1.050 -4.742 0.755; H -0.661 -4.247 0.786; O -0.151 -1.805 -0.025; I 0.235 0.828 -2.333; I -1.834 0.948 1.386"}}, {"species": "H", "spin_in_ωB97M-V": "doublet"}, {"species": "Al(CH3)I2", "spin_in_ωB97M-V": "singlet", "in_PBE0-D3(BJ)": {"ligands": [{"ligand": "CH3", "count": 1, "distances_Å": {"Al–C": [1.934]}, "summed_bond_order": 0.84, "intrinsic_charge_e": -0.33}, {"ligand": "I", "count": 2, "distances_Å": {"Al–I": [2.47]}, "summed_bond_order": 1.1, "intrinsic_charge_e": -0.19}], "centre's_charge_e": {"intrinsic": 0.72, "Bader": 2.2}, "atoms_Å": "Al 0.000 0.000 0.000; C -0.327 1.906 0.013; H -0.190 2.299 1.025; H -1.357 2.118 -0.280; H 0.351 2.436 -0.657; I 1.997 -0.976 -1.076; I -1.571 -1.561 1.092"}}, {"species": "CH3C(O)CHCO", "spin_in_ωB97M-V": "singlet", "in_PBE0-D3(BJ)": {"bond_lengths_Å": {"C–H": [1.08, 1.09], "C–C": [1.32, 1.47, 1.51], "C–O": [1.15, 1.21]}, "atoms_Å": "C 0.000 0.000 0.000; H -0.542 -0.841 -0.424; H 0.526 0.530 -0.798; H 0.750 -0.366 0.705; C -0.971 0.925 0.684; O -2.165 0.742 0.661; C -0.413 2.088 1.390; H -1.083 2.780 1.883; C 0.881 2.327 1.450; O 2.015 2.519 1.491"}}, {"species": "Al(CH3C(O)CHC(CH2)O)I", "spin_in_ωB97M-V": "singlet", "in_PBE0-D3(BJ)": {"ligands": [{"ligand": "CH3C(O)CHC(CH2)O", "count": 1, "distances_Å": {"Al–O": [1.688, 1.704]}, "summed_bond_order": 1.43, "intrinsic_charge_e": -1.06}, {"ligand": "I", "count": 1, "distances_Å": {"Al–I": [2.425]}, "summed_bond_order": 1.19, "intrinsic_charge_e": -0.15}], "centre's_charge_e": {"intrinsic": 1.21, "Bader": 2.42}, "atoms_Å": "Al 0.000 0.000 0.000; C -0.189 -2.127 -3.267; H -0.124 -3.132 -2.876; H -0.279 -1.982 -4.334; C -0.159 -1.074 -2.445; O -0.043 -1.282 -1.097; C -0.245 0.301 -2.922; H -0.336 0.413 -3.995; C -0.226 1.435 -2.198; C -0.321 2.792 -2.795; H -0.407 2.746 -3.879; H 0.562 3.379 -2.531; H -1.188 3.319 -2.389; O -0.118 1.479 -0.838; I 0.199 -0.205 2.408"}}, {"species": "HI", "spin_in_ωB97M-V": "singlet", "in_PBE0-D3(BJ)": {"bond_lengths_Å": {"I–H": [1.61]}, "atoms_Å": "I 0.000 0.000 0.000; H -0.217 1.448 -0.671"}}], "relaxed_again_in_plane_waves": {"method": "From the same search, relaxed in rev-vdW-DF2 with the spin held, and with vibrations by finite differences. Its entropy is harmonic, at 1 bar, with softer modes raised to 50 cm⁻¹.", "species": [{"species": "Al(acac)I2", "in_rev-vdW-DF2": {"spin": "singlet", "entropy_at_298_K_J_per_mol_K": 501, "wavenumbers_cm⁻¹_(imaginary_as_negative)": "19 44 60 86 98 99 155 163 171 179 262 368 375 412 412 529 543 624 647 694 787 938 944 1004 1009 1019 1024 1180 1286 1346 1350 1377 1416 1417 1430 1437 1534 1543 2956 2956 3011 3012 3063 3064 3126"}}]}, "notes_on_the_results": {"doubts": ["The total lacks Al(acac)I2 → Al(CH3C(O)CHC(CH2)O)I + HI, which has no rate but may be faster."]}, "run_times": ["search over shapes, conformers and spins, with the learned potential OrbMol-v2, 9 runs (2 to 17 atoms): 10 to 79 s each on 4 vCPUs (AMD EPYC, Intel Xeon).", "rev-vdW-DF2 relaxations and vibrations in plane waves, in the DFT code (17 atoms): 1,776 s on 8 vCPUs (AMD EPYC).", "single points in four functionals in plane waves, in the DFT code, 13 runs (1 to 17 atoms): 49 to 313 s each on 8 vCPUs (AMD EPYC).", "PBE0-D3(BJ) relaxations and vibrations, in the DFT code, 4 runs (15 to 17 atoms): 190 to 1,066 s each on 8 vCPUs (AMD EPYC).", "single points in four functionals, with PBE0's charges and bond orders, in the DFT code, 5 runs (15 to 17 atoms): 125 to 204 s each on 8 vCPUs (AMD EPYC).", "survey of the ways to fall apart, with the learned potential OrbMol-v2 (17 atoms): 72 s on 4 vCPUs (AMD EPYC).", "PBE0 single points without and with spin–orbit coupling, in the DFT code, 5 runs (15 to 17 atoms): 13 to 320 s each on 8 vCPUs (AMD EPYC).", "CCSD(T) in a triple-zeta basis, and MP2 in a quadruple-zeta one, in the DFT code, 4 runs (16 to 17 atoms): 22 to 49 s each on one H200.", "PBE0-D3(BJ) relaxations and vibrations, in the DFT code, 7 runs (1 to 14 atoms): 3 to 294 s each on 4 vCPUs (AMD EPYC).", "single points in four functionals, with PBE0's charges and bond orders, in the DFT code, 7 runs (1 to 14 atoms): 4 to 103 s each on 4 vCPUs (AMD EPYC).", "PBE0 single points without and with spin–orbit coupling, in the DFT code, 7 runs (1 to 14 atoms): 4 to 105 s each on 4 vCPUs (AMD EPYC).", "CCSD(T) in a triple-zeta basis, and MP2 in a quadruple-zeta one, in the DFT code, 3 runs (1 to 2 atoms): 2 to 5 s each on 4 vCPUs (AMD EPYC).", "CCSD(T) in a triple-zeta basis, and MP2 in a quadruple-zeta one, in the DFT code, 2 runs (3 to 10 atoms): 28 to 30 s each on 8 vCPUs (AMD EPYC).", "CCSD(T) in a triple-zeta basis, and MP2 in a quadruple-zeta one, in the DFT code, 3 runs (7 to 15 atoms): 36 to 371 s each on 16 vCPUs (AMD EPYC).", "search for a saddle point, with the learned potential OrbMol-v2, 2 runs (17 atoms): 234 to 576 s each on 4 vCPUs (AMD EPYC, Intel Xeon).", "PBE0-D3(BJ) saddle search and vibrations, in the DFT code (17 atoms): 336 s on 8 vCPUs (AMD EPYC)."]}